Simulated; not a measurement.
{"formula": "Bi3B6O14", "space_group": "P1", "property": "band gap", "method": {"name": "HSE06, without phonons or spin–orbit coupling, but for the values that name the coupling", "program": "dft", "known_error": "We have no test on such magnets, and in our tests on 44 magnetic insulators of 3d metals HSE06 missed the measured gap by 0.7 eV on average."}, "notes": ["The least direct gap is taken within one spin.", "HSE06's band edges were sought on its k-mesh, at points where the ground state's bands lie at or near their edges, and where its own levels pointed to a narrower gap. So a place that symmetry doesn't fix is usually taken from those bands, and is only rough.", "That is with the moments along c, and is only an estimate, since a magnet's band edges may be other states in the two methods.", "Coordinates of k are in the reciprocal axes of the conventional cell.", "The remaining notes are on the crystal's structure and ground state.", "r²SCAN can choose the wrong magnetic order, or give one to a crystal that really has none."], "caution": "The crystal's structure or ground state is in some doubt; see the notes after the results.", "structure": {"cell": {"a": 6.614, "b": 6.581, "c": 6.58, "alpha": 58.82, "beta": 88.78, "gamma": 87.28}, "sites": [["Bi", "1a", 0, 0, 0], ["Bi", "1a", 0.3073, 0.6042, 0.5942], ["Bi", "1a", 0.5993, 0.3795, 0.1599], ["B", "1a", 0.1477, 0.4408, 0.1757], ["B", "1a", 0.3314, 0.1593, 0.5827], ["B", "1a", 0.4864, 0.0123, 0.987], ["B", "1a", 0.6406, 0.9018, 0.7023], ["B", "1a", 0.8866, 0.6255, 0.6533], ["B", "1a", 0.9901, 0.0493, 0.5062], ["O", "1a", -0.0044, 0.6275, 0.1122], ["O", "1a", 0.1491, 1.0288, 0.6691], ["O", "1a", 0.2896, 0.3986, 0.3735], ["O", "1a", 0.2972, 0.4682, 0.9904], ["O", "1a", 0.3136, 0.9242, 0.1459], ["O", "1a", 0.413, 0.2131, 0.7518], ["O", "1a", 0.4764, 0.0207, 0.5255], ["O", "1a", 0.5781, 0.8329, 0.9397], ["O", "1a", 0.6453, 0.0937, 0.0792], ["O", "1a", 0.6974, 0.6591, 0.7243], ["O", "1a", 0.8062, 0.0605, 0.6219], ["O", "1a", 0.9931, 0.8257, 0.4954], ["O", "1a", 0.9945, 0.4231, 0.7171], ["O", "1a", 1.0236, 0.2306, 0.2608]], "relaxed_in": "r²SCAN", "starting_structure": "a calculated one from the Materials Project"}, "values": {"band_gap_eV": 0.79, "gap_type": "indirect", "valence_top_at": "near k = (0.5, 0.25, −0.25)", "conduction_bottom_at": "Γ", "least_direct_gap_eV": 1.07, "least_direct_gap_at": "near k = (0.42, 0.13, 0.42)", "band_gap_with_spin_orbit_eV": 0.76, "sizes_of_the_largest_moments_within_atomic_spheres_μB": {"O": 0.2}}, "ground_state": {"method": "r²SCAN", "program": "dft", "energy_above_hull_meV_per_atom": 76, "band_gap_eV": 0.21, "band_gap_with_spin_orbit_eV": 0.18, "magnetic_order": "ferromagnetic", "kind_of_order_is_decided_in_this_method": false}, "notes_on_the_results": {"notes": ["Both edges belong to the minority spin.", "The gap with spin–orbit coupling is HSE06's, less the 0.03 eV that the coupling takes from the gap in r²SCAN on this structure.", "The coupling changes the ground state's gap by at most a third, and on average narrows its direct gaps by under a third of the least one, so the bands are taken not to be inverted by it.", "The remaining notes are on the crystal's structure and ground state.", "The crystal's relaxation moved far from the starting structure.", "Another structure of this formula, one from the Materials Project in space group P1 too but with its atoms arranged differently, lies 7 meV per atom below the crystal.", "The magnetic order is undecided, since the lowest states are too close to rank with confidence.", "By the formula's charges, its Bi has a partly filled s shell, so in the real crystal those ions may split into two valences, and have no moments. In our tests the lowest forms of BaBiO₃, SrBiO₃ and BiO₂ had two Bi sites and no moments."]}, "run_times": {"this_property": ["HSE06 single point with band energies, 3 runs (23 atoms, 48 k-points, spin-polarised): from 88 s (bands at 14 k-points) to 2.0 min (bands at 15 k-points) on 16 vCPUs (AMD EPYC), summing to 5.1 min."]}}